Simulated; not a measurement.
{"material": "amorphous Si₆₈B₃₂ oxide", "nominal_atomic_percent": {"B": 11.27, "O": 64.79, "Si": 23.94}, "how_its_cells_were_made": "The learned potential PET-MAD-S 1.6 cooled 6 melts of about 100 atoms (starting temperature 4200 to 4500 K) at 120 K/ps, with its pressure corrected to DFT's, to 45% of their starting temperature, and then to 300 K in a few ps. VASP, in r²SCAN+rVV10 without spin, then relaxed each glass's atoms and volume at 0 K. Springs kept the hot anions from pairing. So fast a quench leaves more disorder than a real glass has, and the composition may really crystallise or unmix.", "caution": "Some of these results are doubtful; see the notes after them.", "cell": "Number 6 of 6. One cell's values scatter about the glass's.", "atoms_in_the_cell": {"B": 12, "O": 66, "Si": 24}, "structure": {"method": "A learned potential's quench, last relaxed in r²SCAN+rVV10 by our DFT code.", "cubic_cell_side_angstrom": 11.182, "positions_angstrom": {"B": [[7.34, 10.0, 7.39], [0.89, 2.88, 10.52], [2.59, 6.62, 10.84], [2.47, 5.39, 3.45], [0.02, 5.26, 8.76], [7.11, 2.04, 8.54], [9.13, 5.23, 7.65], [9.19, 5.09, 10.02], [10.37, 8.64, 7.66], [5.54, 6.75, 7.66], [8.24, 2.2, 1.72], [10.53, 3.24, 1.15]], "O": [[6.86, 5.13, 1.99], [5.03, 7.98, 7.91], [5.91, 4.53, 10.83], [5.97, 6.47, 6.41], [8.05, 1.12, 2.53], [0.61, 0.55, 5.84], [3.57, 2.48, 5.0], [3.78, 10.98, 5.18], [8.44, 11.14, 4.93], [8.47, 5.08, 8.85], [3.76, 6.0, 10.56], [1.9, 0.31, 3.48], [7.24, 2.73, 0.98], [8.42, 7.23, 2.23], [6.4, 3.99, 5.61], [9.56, 10.92, 10.52], [6.14, 7.12, 10.96], [1.07, 2.68, 4.36], [8.38, 2.46, 4.77], [7.47, 2.19, 7.24], [6.56, 9.64, 3.92], [10.46, 0.98, 3.63], [10.5, 5.12, 7.6], [3.54, 1.13, 9.74], [6.24, 9.39, 1.27], [10.55, 5.3, 9.98], [1.66, 6.02, 0.47], [7.42, 6.09, 4.32], [11.04, 7.67, 3.03], [10.89, 2.58, 11.16], [4.19, 1.37, 7.25], [9.79, 7.68, 8.15], [6.03, 10.4, 7.56], [5.87, 2.31, 9.03], [1.4, 5.21, 8.72], [11.05, 9.62, 7.15], [2.62, 4.5, 2.41], [8.46, 5.37, 6.51], [5.6, 5.82, 8.64], [1.02, 2.71, 9.17], [1.58, 0.15, 8.22], [8.06, 1.57, 9.41], [1.98, 9.05, 4.17], [1.95, 3.41, 0.04], [9.06, 8.75, 4.22], [7.65, 9.18, 6.35], [9.43, 2.86, 1.83], [2.33, 7.88, 10.39], [1.79, 3.41, 6.76], [10.26, 0.78, 8.1], [1.69, 8.82, 1.59], [2.28, 6.7, 3.19], [3.55, 3.54, 8.67], [11.01, 8.78, 10.83], [3.62, 9.93, 8.67], [8.3, 10.34, 8.28], [8.26, 8.67, 10.83], [4.15, 9.74, 2.91], [9.63, 9.5, 1.71], [5.9, 9.5, 9.93], [0.11, 4.25, 1.66], [5.75, 7.42, 2.81], [5.93, 1.42, 5.25], [8.58, 4.85, 0.02], [2.5, 4.92, 4.73], [1.93, 10.42, 10.68]], "Si": [[2.25, 3.39, 5.21], [5.33, 5.91, 10.24], [9.6, 9.47, 0.08], [2.66, 11.01, 9.36], [8.88, 1.15, 3.94], [9.06, 0.34, 9.1], [7.09, 6.48, 2.82], [1.41, 8.97, 0.0], [2.98, 10.32, 3.92], [4.32, 2.11, 8.68], [7.05, 5.47, 5.75], [7.88, 9.65, 4.83], [0.73, 1.1, 4.31], [1.43, 8.05, 3.0], [1.62, 4.56, 1.14], [4.37, 1.24, 5.66], [9.56, 8.27, 2.77], [5.63, 9.06, 2.74], [1.98, 3.74, 8.32], [7.16, 4.32, 0.63], [7.05, 2.51, 5.71], [0.28, 0.03, 7.32], [6.65, 8.66, 11.07], [5.12, 9.45, 8.52]]}}, "density": {"method": "The volume that VASP's r²SCAN+rVV10 gave after the learned potential's quench.", "known_error": "It was 4% from the measured density (root mean square) in 45 oxide glasses and dense films.", "g_per_cm3": 2.21}, "thermal_conductivity": {"method": "Calculated by the harmonic theory of Allen and Feldman, in r²SCAN+rVV10 without spin, by our plane-wave PAW DFT code. That relaxed the cell's atoms again at its volume, to 0.003 eV/Å, and found its force constants by perturbation theory, at 500 eV and Γ. They were interpolated to 4×4×4 wavevectors, with the long-ranged forces of the Born charges. A mode's diffusivity sums its couplings to the others by the heat flux, and we gave that sum's delta function a Gaussian's standard deviation of 1.6 meV, which is four spacings of the lower half of the modes. The modes have Bose–Einstein statistics, and the structure is frozen at every temperature. Anharmonicity, the long free paths of sound waves, any electrons' heat and a film's interfaces are left out.", "known_error": "It usually reads low, and it failed its check on films. For about 55 bulk oxide glasses at room temperature, it gave a median 0.8 of the measured value, and 0.65 to 1.1 for eight in ten. About a quarter of those were measured as diffusivities, which we multiplied by our own heat capacities. For 19 oxide and nitride films the median was 0.8 too, but that range was 0.5 to 1.6, and it predicted the changes between one laboratory's films no better than assuming none. In–Zn and In–Ga–Zn oxides read 0.45 to 0.75, and no oxide of Hf or Zr could be checked. Other temperatures are nearly unchecked, and the cold values can be much lower still, as Si₃N₄'s was at 100 K.", "at_300_k_w_per_m_k": 0.808, "along_x_y_and_z_at_300_k_w_per_m_k": [0.882, 0.685, 0.858], "by_temperature_w_per_m_k": {"100 K": 0.403, "150 K": 0.557, "200 K": 0.667, "250 K": 0.747, "300 K": 0.808, "400 K": 0.894, "500 K": 0.95, "600 K": 0.988}}, "dielectric_response": {"method": "Perturbation theory in r²SCAN+rVV10 by our DFT code, on a shifted 2×2×2 mesh, with the ions' part from the harmonic modes at Γ. One soft mode can dominate that part in a cell.", "known_error": "These weren't themselves checked against measurements. In 356 oxide cells both constants were a median 2% above those of a method in VASP, whose static constant erred by about 25% against measured oxides. That one was 1.6 to 1.8 times too high for five of nine films with much La or Zr, and only 0.4 to 0.6 of the four highest measured constants, those of Nb₂O₅, SrTa₂O₆, LaLuO₃ and a bismuth borate.", "electronic_dielectric_constant": 2.19, "static_dielectric_constant": 3.82, "mean_born_charges_e": {"B": 2.12, "O": -1.57, "Si": 3.27}}, "notes_on_the_results": {"caution": ["In this cell, as last relaxed in r²SCAN+rVV10 by our DFT code, boron has only two neighbours within 2 Å at 1 of 12 sites. The learned potential's fast quench often leaves such atoms, which a real glass needn't have. In r²SCAN+rVV10, cells with them typically have a harmonic mode at 1,800 to 2,100 cm⁻¹, which cells without them lack."]}, "run_times": ["r²SCAN+rVV10 relaxation, perturbation theory with a field and Allen–Feldman sums in our DFT code (102 atoms): 442 s on 16 vCPUs (AMD EPYC)."]}